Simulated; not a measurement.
{"formula": "LiIn3F6", "space_group": "Fm-3m", "property": "band gap", "method": {"name": "HSE06, without phonons or spin–orbit coupling, but for the values that name the coupling", "program": "dft", "known_error": "In our tests on 31 oxides and halides of Zn, Cd, Ga, In, Ge, Sn or Sb, HSE06's gap was nearly always narrower than the measured one, by 0.55 eV on average."}, "structure": {"cell": {"a": 8.375}, "sites": [["Li", "4a", 0, 0, 0], ["In", "4b", 0.5, 0.5, 0.5], ["In", "8c", 0.25, 0.25, 0.25], ["F", "24e", 0.2504, 0, 0]], "relaxed_in": "r²SCAN", "starting_structure": "a calculated one from the Alexandria database"}, "values": {"band_gap_eV": 3.67, "gap_type": "direct", "valence_top_at": "X", "conduction_bottom_at": "X", "least_direct_gap_eV": 3.67, "band_gap_with_spin_orbit_eV": 3.66}, "ground_state": {"method": "r²SCAN", "program": "dft", "energy_above_hull_meV_per_atom": 74, "band_gap_eV": 3.05, "magnetic_order": "none"}, "notes_on_the_results": {"notes": ["The gap with spin–orbit coupling is HSE06's, less the 0.01 eV that the coupling takes from the gap in r²SCAN on this structure."]}, "run_times": {"this_property": ["HSE06 single point (10 atoms, 4×4×4 k-mesh): 8 s on 16 vCPUs (Intel Xeon).", "r²SCAN+SOC single point with band energies (10 atoms, 4×4×4 k-mesh, with a search for the band edges over many further k-points): 4 s on 16 vCPUs (AMD EPYC).", "Together these used 3.2 vCPU-minutes.", "Of these, the runs added for a study of the band edges with spin–orbit coupling (methods run: r²SCAN+SOC) used 64 vCPU-seconds.", "A calculation may also rest on runs that weren't added for it."]}}